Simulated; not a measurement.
{"formula": "Sr6Ag3Zn", "space_group": "P2_1/m", "property": "electric field gradients and quadrupole couplings", "method": {"name": "r²SCAN", "program": "dft", "known_error": "In our tests on 74 crystals, 83 quadrupole couplings of various elements lay typically 10% from the measured ones, and within 25% four times in five, though small ones can be far off."}, "notes": ["The gradients are for atoms at rest. Vzz is the tensor's principal value of largest size. A coupling is the size of eQVzz/h, for the isotope's tabulated quadrupole moment Q (Stone, IAEA, INDC(NDS)-0833, 2021). A site's number counts its element's sites in the structure's order."], "caution": "Some of these results are doubtful; see the notes after them.", "values": {"sites": {"Sr1": {"Vzz_1e21_V_per_m2": 1.15, "asymmetry": 0.96, "isotope": "87Sr", "quadrupole_coupling_size_MHz": 8.47, "highest_NQR_line_MHz": 1.3}, "Sr2": {"Vzz_1e21_V_per_m2": 1.23, "asymmetry": 0.03, "isotope": "87Sr", "quadrupole_coupling_size_MHz": 9.11, "highest_NQR_line_MHz": 1.52}, "Sr3": {"Vzz_1e21_V_per_m2": 3.3, "asymmetry": 0.2, "isotope": "87Sr", "quadrupole_coupling_size_MHz": 24.3, "highest_NQR_line_MHz": 4.04}, "Sr4": {"Vzz_1e21_V_per_m2": 2.66, "asymmetry": 0.1, "isotope": "87Sr", "quadrupole_coupling_size_MHz": 19.6, "highest_NQR_line_MHz": 3.26}, "Sr5": {"Vzz_1e21_V_per_m2": -2.59, "asymmetry": 0.33, "isotope": "87Sr", "quadrupole_coupling_size_MHz": 19.1, "highest_NQR_line_MHz": 3.16}, "Sr6": {"Vzz_1e21_V_per_m2": 4.12, "asymmetry": 0.25, "isotope": "87Sr", "quadrupole_coupling_size_MHz": 30.4, "highest_NQR_line_MHz": 5.04}, "Ag1": {"Vzz_1e21_V_per_m2": -4.63, "asymmetry": 0.36}, "Ag2": {"Vzz_1e21_V_per_m2": 6.4, "asymmetry": 0.07}, "Ag3": {"Vzz_1e21_V_per_m2": -4.02, "asymmetry": 0.36}, "Zn": {"Vzz_1e21_V_per_m2": -0.84, "asymmetry": 0.27, "Vzz_axis": "at 39° to its shortest bond (to Ag)", "isotope": "67Zn", "quadrupole_coupling_size_MHz": 2.49, "highest_NQR_line_MHz": 0.736}}}, "structure": {"cell": {"a": 12.072, "b": 4.556, "c": 14.597, "beta": 111.87}, "sites": [["Sr", "2e", 0.0173, 0.25, 0.3873], ["Sr", "2e", 0.064, 0.25, 0.9036], ["Sr", "2e", 0.3966, 0.25, 0.5802], ["Sr", "2e", 0.6576, 0.25, 0.9039], ["Sr", "2e", 0.661, 0.25, 0.201], ["Sr", "2e", 0.7438, 0.25, 0.6742], ["Ag", "2e", 0.1655, 0.25, 0.1561], ["Ag", "2e", 0.4237, 0.25, 0.9736], ["Ag", "2e", 0.8054, 0.25, 0.4684], ["Zn", "2e", 0.4156, 0.25, 0.2741]], "relaxed_in": "r²SCAN", "starting_structure": "a calculated one from the Alexandria database"}, "ground_state": {"method": "r²SCAN", "program": "dft", "energy_above_hull_meV_per_atom": 56, "magnetic_order": "none"}, "notes_on_the_results": {"notes": ["At Zn, a coarser mesh of k-points changes the gradient by 7%.", "At Sr1, Sr2, Sr3, Sr4, Sr5, Sr6, Ag1, Ag2 and Ag3, a coarser mesh of k-points may change the gradient by up to a quarter, or by 0.04 × 10²¹ V/m² where it is small.", "Where the asymmetry is near 1, Vzz's sign and axis say little."]}, "run_times": {"this_property": ["r²SCAN single point with electric field gradients, 2 runs (20 atoms): 49 s (140 k-points) and 82 s (280 k-points) on 16 vCPUs (Intel Xeon)."]}}